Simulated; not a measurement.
{"material": "amorphous Ni₄₀W₃₀B₂₀P₁₀", "nominal_atomic_percent": {"B": 20.0, "Ni": 40.0, "P": 10.0, "W": 30.0}, "how_its_cells_were_made": "The learned potential PET-MAD-S 1.6 cooled 6 melts of about 100 atoms (starting temperature 4000 to 4400 K) at 110 to 120 K/ps, with its pressure corrected to DFT's, to 45% of their starting temperature, and then to 300 K in a few ps. VASP, in r²SCAN at one k-point, without spin, then relaxed each glass's atoms and volume at 0 K. So fast a quench leaves more disorder than a real glass has, and the composition may really crystallise or unmix.", "cell": "Number 1 of 6. One cell's values scatter about the glass's.", "atoms_in_the_cell": {"B": 20, "Ni": 40, "P": 10, "W": 30}, "structure": {"method": "A learned potential's quench, relaxed in r²SCAN by VASP.", "cubic_cell_side_angstrom": 10.428, "positions_angstrom": {"B": [[5.92, 6.1, 3.11], [10.42, 2.14, 2.1], [3.03, 8.58, 3.97], [9.8, 0.73, 1.17], [1.43, 4.76, 10.13], [8.79, 3.15, 5.41], [2.89, 4.79, 2.4], [9.62, 3.73, 1.76], [0.8, 6.41, 5.98], [10.42, 6.75, 4.35], [3.1, 3.4, 3.44], [5.5, 4.0, 0.45], [0.2, 9.51, 1.21], [9.17, 1.21, 8.54], [8.34, 4.17, 9.53], [2.05, 3.02, 7.13], [6.17, 2.85, 1.75], [1.54, 6.57, 9.65], [3.69, 1.02, 5.4], [1.5, 7.3, 3.49]], "Ni": [[4.29, 4.04, 7.33], [5.86, 9.2, 10.36], [1.31, 3.61, 1.46], [6.24, 4.66, 8.99], [7.7, 0.51, 9.71], [1.33, 2.28, 3.69], [9.81, 5.13, 0.15], [1.88, 8.83, 2.21], [9.66, 3.3, 3.71], [1.66, 1.01, 6.04], [7.41, 7.38, 10.38], [4.21, 2.43, 0.91], [2.56, 0.11, 3.95], [3.68, 1.52, 7.36], [6.08, 0.8, 1.29], [5.53, 6.0, 0.75], [4.19, 9.28, 8.44], [6.09, 2.31, 7.68], [2.93, 5.5, 8.68], [4.92, 0.96, 9.47], [10.09, 8.07, 2.73], [7.0, 2.67, 10.2], [2.7, 7.0, 5.15], [6.14, 7.91, 2.05], [9.97, 10.2, 9.82], [9.89, 7.44, 6.99], [8.13, 9.31, 5.68], [0.21, 0.22, 2.99], [3.12, 2.94, 5.38], [2.18, 4.99, 6.41], [1.51, 8.78, 10.25], [4.95, 4.35, 2.39], [9.49, 5.49, 2.88], [7.31, 1.82, 5.03], [0.39, 2.07, 7.83], [3.38, 4.81, 0.5], [7.86, 0.69, 7.17], [0.46, 3.34, 5.82], [5.76, 7.94, 7.24], [8.05, 8.77, 8.27]], "P": [[4.01, 6.43, 6.85], [6.26, 10.1, 8.3], [8.99, 6.89, 1.29], [7.75, 7.34, 6.3], [3.61, 9.9, 0.04], [3.0, 1.59, 2.5], [4.65, 3.11, 9.25], [5.59, 3.11, 5.72], [8.98, 9.6, 3.78], [5.69, 6.88, 9.19]], "W": [[0.22, 4.9, 8.11], [8.48, 3.2, 7.58], [3.58, 7.46, 10.39], [7.79, 7.16, 3.89], [9.97, 7.6, 9.57], [7.55, 4.63, 1.29], [10.24, 9.91, 7.33], [5.59, 0.04, 6.0], [6.26, 5.46, 6.3], [8.24, 6.04, 8.31], [1.38, 4.94, 4.02], [5.27, 7.98, 4.67], [7.18, 4.23, 3.91], [0.81, 8.9, 5.06], [5.07, 1.94, 3.62], [3.17, 9.39, 6.15], [4.29, 5.06, 4.61], [8.14, 1.84, 2.2], [1.97, 0.15, 8.56], [9.72, 1.09, 5.29], [8.17, 9.5, 1.33], [9.81, 2.56, 10.22], [1.66, 0.9, 0.72], [1.93, 7.68, 7.73], [1.32, 6.27, 1.46], [3.71, 6.86, 2.58], [9.16, 5.28, 5.58], [4.31, 9.63, 2.34], [2.28, 2.87, 9.34], [6.64, 10.05, 3.54]]}}, "density": {"method": "The volume that VASP's r²SCAN gave after the learned potential's quench.", "known_error": "Against 31 measured amorphous metals it was 3% high on average, and its root-mean-square error in a change was 9%.", "g_per_cm3": 12.3}, "resistivity": {"method": "Calculated by the Kubo–Greenwood formula, in r²SCAN without spin, by our plane-wave PAW DFT code, at 500 eV on a shifted 3×3×3 mesh. The formula's delta function is broadened to a half-width of 0.1 eV at 1/e of its height. The conductivity is averaged over the axes. The structure is VASP's relaxed one, with no thermal motion, so the temperature enters only by the Fermi function. Spin–orbit coupling, localisation beyond the cell, and a real sample's impurities, voids and surfaces are left out.", "known_error": "It narrowly missed our bar on 93 measured amorphous metals with under 40% of Mn, Fe and Co. It was about 10% low on average, and the root-mean-square error of the logarithm was 26% (32% among films), against 53% for one constant. By a split made afterwards, the 71 that are based on transition metals give 21% against 28%, with 83% of clearly different pairs in the right order, where our bar is 85%. All ten that measure over 300 µΩ cm came out at 0.4 to 0.7 of that. Only one of the 93 held nitrogen, and none was a boride or phosphide of an early transition metal.", "at_300_k_microohm_cm": 185.0, "at_other_broadenings_microohm_cm": {"0.05 eV": 186.0, "0.2 eV": 184.0, "0.4 eV": 171.0}, "notes_on_the_results": {"cautions": ["Among the checked alloys that were calculated at 100 to 200 µΩ cm, one constant did as well as this method (22%), so a small difference from another such alloy may not be real."]}}, "density_of_states": {"method": "Our sums over the same levels, in r²SCAN without spin, by our plane-wave PAW DFT code, each broadened by exp(−x²/s²) with s = 0.15 eV, and counting both spins.", "known_error": "It wasn't checked against measurements. A measured Sommerfeld coefficient is larger than the bare one, by the electrons' coupling to vibrations and spins.", "at_the_fermi_level_per_ev_and_atom": 0.51}, "run_times": ["r²SCAN ground state and Kubo–Greenwood sums in our DFT code (100 atoms): 169 s on 16 vCPUs (AMD EPYC)."]}